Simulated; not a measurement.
{"formula": "Ce3RhPt2InPb2", "space_group": "Amm2", "property": "orbital make-up of the electronic states", "method": {"name": "r²SCAN, with Löwdin's projections of the states", "program": "our DFT code", "known_error": "In our tests on 61 crystals, our DFT code and VASP agreed within 0.05 eV on a centre and 1 point on a share nine times in ten, but another choice of orbitals often changes a share by 10 to 60% of itself, and typically moves a centre by 0.1 eV, or by 0.3 for an early metal's d and 0.7 for a metal's p."}, "notes": ["Our DFT code projects the states on free atoms' orbitals, made orthogonal by Löwdin's method, and our own script averages over energy, so counts and shares are approximate.", "A shell's centre is the mean energy of the middle 80% of its filled states, over all its element's atoms, and its marks are the means around their 10% and 90% points. Its count includes its share of the bonds, so a formally empty shell has one too.", "Energies are from the Fermi level, and states are counted down to −12 eV, or −17 for Ce 5d, In 5s, In 5p, Pb 6s and Pb 6p. A shell may have gaps between its marks, so its centre is a mean and needn't be a level. Weight in a distant band can pull a mark far out, and the centre too.", "Densities of states are of both spins, and are converged to about 5%, except beside narrow peaks and in dips. Those at the Fermi level are averaged over about 0.1 eV, so beside a steep edge they take in its tail.", "The rest of the states lies in shells that aren't named, such as most elements' outer s, or in no orbital, as between the atoms. Most metals' empty p shells aren't projected on, so their neighbours' counts and shares take in part of that weight.", "The d shell of Ce is wide enough to take in part of the neighbours' states, so its weight in the filled states and at the Fermi level can be too high.", "The remaining notes are on the crystal's structure and ground state.", "r²SCAN leaves the 4f electron of trivalent Ce at the Fermi level, which can make an insulator a metal. A partly filled 4f shell has several states in r²SCAN, and a calculation can end in one that is up to 0.1 eV per atom above the lowest.", "r²SCAN can give a metal moments that are too large, or that the real one lacks, and can choose the wrong order."], "values": {"filled_shells": {"Ce 5d": {"electrons_per_atom": 2.1, "centre_eV": -2.54, "lower_mark_eV": -6.0, "upper_mark_eV": -0.3}, "Ce 4f": {"electrons_per_atom": 1.2, "centre_eV": -0.27, "lower_mark_eV": -2.0, "upper_mark_eV": 0.0}, "Rh 4d": {"electrons_per_atom": 8.4, "centre_eV": -2.18, "lower_mark_eV": -3.5, "upper_mark_eV": -1.0}, "Pt 5d": {"electrons_per_atom": 8.9, "centre_eV": -3.4, "lower_mark_eV": -4.1, "upper_mark_eV": -2.5}, "In 5s": {"electrons_per_atom": 1.1, "centre_eV": -5.73, "lower_mark_eV": -6.7, "upper_mark_eV": -2.0}, "In 5p": {"electrons_per_atom": 2.0, "centre_eV": -2.31, "lower_mark_eV": -5.3, "upper_mark_eV": -0.3}, "Pb 6s": {"electrons_per_atom": 1.5, "centre_eV": -8.95, "lower_mark_eV": -9.9, "upper_mark_eV": -4.8}, "Pb 6p": {"electrons_per_atom": 2.6, "centre_eV": -2.54, "lower_mark_eV": -4.8, "upper_mark_eV": -0.4}}, "states_at_the_fermi_level_per_eV_per_atom": 1.08, "mean_states_per_eV_per_atom_in_ranges_from_the_fermi_level": {"−1.5 to 0 eV": 0.81, "−0.3 to 0 eV": 1.45, "0 to 0.3 eV": 0.58, "0 to 1.5 eV": 1.54}, "shares_at_the_fermi_level_percent": {"Ce 4f": 65, "Ce 5d": 15, "Pb 6p": 8, "In 5p": 4, "Rh 4d": 3, "Pt 5d": 2, "the rest": 4}, "states_at_the_fermi_level_per_eV_per_atom_of_its_element": {"Ce 5d": 0.47, "Ce 4f": 2.1, "Rh 4d": 0.27, "Pt 5d": 0.093, "In 5s": 0.019, "In 5p": 0.37, "Pb 6s": 0.015, "Pb 6p": 0.38}}, "structure": {"cell": {"a": 4.022, "b": 13.579, "c": 7.777}, "sites": [["Ce", "2a", 0, 0, 0], ["Ce", "4d", 0, 0.2043, 0.3767], ["Rh", "2a", 0, 0, 0.5817], ["Pt", "4e", 0.5, 0.1626, 0.0919], ["In", "2b", 0.5, 0, 0.3345], ["Pb", "4e", 0.5, 0.1261, 0.7086]], "relaxed_in": "r²SCAN", "starting_structure": "a calculated one from the Open Quantum Materials Database"}, "ground_state": {"method": "r²SCAN", "program": "our DFT code", "energy_above_hull_meV_per_atom": 0, "magnetic_order": "ferrimagnetic"}, "notes_on_the_results": {"notes": ["Within 1.5 eV of the Fermi level the density of states, per eV and atom and averaged over about 0.1 eV, is highest (4.99) at the upper end of that range. Within 1.5 eV of the Fermi level it is lowest (0.33) at +0.45 eV.", "These states are calculated without spin–orbit coupling, which would split Ce 4f, In 5p, Pb 6p and Pt 5d."]}, "run_times": {"this_property": ["Our DFT code, r²SCAN single point with density of states (9 atoms, 324 k-points, 1,600-point k-mesh for the density of states, spin-polarised): 5.5 min on 16 vCPUs (Intel Xeon)."]}}